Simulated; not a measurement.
{"reaction": "GeCl4 + H2S → GeCl3(SH) + HCl", "what": "Exchange of Cl in germanium tetrachloride with H2S, in the gas", "ligands": {"SH": "sulfanyl"}, "about": "Each species is calculated as one uncharged molecule in vacuum, in its lowest form found, whatever its form in a real solid, liquid or vapour. Molecules are chosen to fill series, and some have never been made.", "series": ["Exchange of Cl in MCl4 with H2S, in the gas", "Exchange of X in GeX4 with H2S, in the gas", "Exchange of Cl in GeCl4 with a co-reactant, in the gas"], "method": {"program": "The DFT code, in Gaussian basis sets, with all electrons and scalar relativity (X2C).", "structures": "Shapes, conformers and spins were searched with the learned potential OrbMol-v2. The lowest few of each spin were then relaxed in PBE0-D3(BJ), which also gave the harmonic vibrations. That used x2c-TZVPPall on C and H, and the energies' basis on other atoms.", "energies": "Single points on those structures, each with a search for lower electronic states, in x2c-TZVPPall (quadruple zeta from K on) with added diffuse functions, and with no counterpoise correction. Open shells are unrestricted, and so is a singlet where that lowers it. Each species has the spin that is lowest in ωB97M-V, which is the main method. ωB97M(2) is a double hybrid.", "CCSD(T)": "On restricted Hartree–Fock orbitals, in x2c-TZVPPall, plus MP2's change on going to x2c-QZVPPall with added diffuse functions. Hf to Hg instead have cc-pwCVTZ-PP and cc-pwCVQZ-PP, with core potentials. The valence is correlated, with any shells just under it, and the rest is frozen. It isn't extrapolated to a complete basis.", "thermal_terms": "An ideal gas at 1 bar, of rigid rotors with PBE0-D3(BJ)'s unscaled harmonic vibrations. The entropy of modes under about 100 cm⁻¹ is damped by Grimme's formula. Only one conformer counts, so entropies and free energies of floppy molecules are rough. All the methods share these terms, and the spin–orbit shift.", "charges_and_bond_orders": "Intrinsic charges and spin populations come from the DFT code's own form of intrinsic atomic orbitals, and bond orders are Wiberg–Mayer indices in similar orbitals.", "spin_orbit_coupling": "Only degenerate radicals' first-order lowering is counted, from their PBE0 orbitals, or for a free atom from the DFT code's built-in PBE atom."}, "check_against_measurements": "This reaction counts as unchecked, as the check had too few cases like it. On 30 measured exchange enthalpies (nearly all the mean, per ligand, of replacing all of a centre's halides, methyls or hydrides with HF or water), ωB97M-V is off by a mean of 5 kJ/mol (11%), and passes the marks that were set beforehand.", "check_of_the_search": "Of 139 random reactions that were searched again, with 2.5 times the effort and other random starts, 0 of 263 species and 2 of 32 saddles came out over 4 kJ/mol lower. The largest fall in a barrier was 41 kJ/mol (13%). The reaction enthalpies moved by a mean of 0.1 kJ/mol (0.04%). That leaves out 1 whose repeat hadn't ended.", "products_less_reactants": {"enthalpy_at_298_K_kJ_per_mol": {"ωB97M-V": 14.8, "PBE0-D3(BJ)": 11.1, "r²SCAN-D4": 13.9, "ωB97M(2)": 14.0, "CCSD(T)": 13.1}, "agreement": "The 5 values agree on its sign. They span 4 kJ/mol, or 25% of ωB97M-V's.", "its_parts_kJ_per_mol": {"ωB97M-V electronic energy": 14.7, "spin–orbit shift": 0.0, "PBE0-D3(BJ) zero-point energy": -0.8, "heating to 298 K": 0.9}, "PBE0-D3(BJ)_entropy_at_298_K_J_per_mol_K": 16, "ωB97M-V_Gibbs_energy_at_1_bar_kJ_per_mol": {"298 K": 10, "500 K": 7, "700 K": 4}, "D3(BJ)_dispersion's_part_of_PBE0's_value_kJ_per_mol": -2.0}, "barrier": {"path": "One step, in the reactant's spin, in which one molecule of the co-reactant binds to the centre, and passes a hydrogen to the leaving ligand's donor atom. No other mechanism was searched, and one may be faster. Any complex of the two reactants isn't calculated here. Where a Lewis acid meets a base such as NH3 or H2O, the barrier from their complex can be higher by 100 kJ/mol or more.", "search": "It's the lowest found in 16 tries with the learned potential OrbMol-v2, refined in PBE0-D3(BJ). It was followed downhill to both sides in PBE0-D3(BJ) too.", "check_against_measurements": "This kind of step is unchecked, as the check had no such case. A check on 9 measured activation energies (of β-hydride elimination from alkyls of B, Al and Ga, and of the decay of SiH4, Si2H6 and GeH4) missed its marks, as only 5 gave a saddle in PBE0. With ωB97M-V added for such saddles, 9 of the same cases give one, and ωB97M-V is off by a mean of 10 kJ/mol (6.3%), and most on Si2H6, whose saddle lies under its products. Its changes between like molecules are 83% off, and too few are clear for a verdict.", "from_the_separate_reactants_to_the_saddle_without_tunnelling": {"enthalpy_at_298_K_kJ_per_mol": {"ωB97M-V": 132.4, "PBE0-D3(BJ)": 108.7, "r²SCAN-D4": 106.1, "ωB97M(2)": 137.8, "CCSD(T)": 139.1}, "agreement": "The 5 values agree on its sign. They span 33 kJ/mol, or 25% of ωB97M-V's.", "its_parts_kJ_per_mol": {"ωB97M-V electronic energy": 135.6, "spin–orbit shift": 0.0, "PBE0-D3(BJ) zero-point energy": 0.5, "heating to 298 K": -3.7}, "PBE0-D3(BJ)_entropy_at_298_K_J_per_mol_K": -136, "ωB97M-V_Gibbs_energy_at_1_bar_kJ_per_mol": {"298 K": 173, "500 K": 201, "700 K": 229}, "D3(BJ)_dispersion's_part_of_PBE0's_value_kJ_per_mol": -13.7}, "saddle_in_PBE0-D3(BJ)": {"imaginary_wavenumber_cm⁻¹": 418, "breaking": [{"bond": "S–H", "length_Å": 1.483, "order": 0.66}, {"bond": "Ge–Cl", "length_Å": 2.533, "order": 0.4}], "forming": [{"bond": "Cl–H", "length_Å": 1.739, "order": 0.3}, {"bond": "Ge–S", "length_Å": 2.384, "order": 0.64}], "moving_hydrogen's_intrinsic_charge_e": 0.18, "centre's_intrinsic_charge_e": 0.94, "atoms_Å": "Ge 0.000 0.000 0.000; Cl -1.345 1.082 -1.348; Cl -0.308 1.133 1.767; Cl 1.974 -1.121 1.122; Cl -0.856 -1.935 -0.232; S 1.871 0.609 -1.347; H 2.458 -0.298 -0.332; H 1.594 -0.371 -2.228"}}, "rates": {"method": "Transition-state theory for this one path, with no tunnelling or recrossing, for a free precursor molecule in 100 Pa of the co-reactant. It's capped where the step or its reverse would outrun the collisions of hard spheres 5 Å across. Where the two bind by over about 90 kJ/mol, most of the precursor can be held as their complex, and reacts more slowly than this. It's the forward rate alone, in the high-pressure limit, so a small molecule at a reactor's pressure can be far slower, and a surface far faster. The rates aren't checked against measurements, and an error of 10 kJ/mol changes one 8-fold at 300 °C. The methods share their entropies, whose error can be tenfold too, and isn't in the spread.", "200 °C": {"log10_of_the_rate_per_s": {"ωB97M-V": -11.8, "PBE0-D3(BJ)": -9.2, "r²SCAN-D4": -8.9, "ωB97M(2)": -12.4, "CCSD(T)": -12.6}, "spread_across_methods_in_powers_of_ten": 3.6, "in_ωB97M-V": {"set_by": "the saddle", "ΔH_kJ_per_mol": 133, "log10_of_the_prefactor_of_exp(−ΔH/RT)_per_s": 2.9}}, "300 °C": {"log10_of_the_rate_per_s": {"ωB97M-V": -9.2, "PBE0-D3(BJ)": -7.1, "r²SCAN-D4": -6.8, "ωB97M(2)": -9.7, "CCSD(T)": -9.8}, "spread_across_methods_in_powers_of_ten": 3.0, "in_ωB97M-V": {"set_by": "the saddle", "ΔH_kJ_per_mol": 134, "log10_of_the_prefactor_of_exp(−ΔH/RT)_per_s": 3.0}}, "400 °C": {"log10_of_the_rate_per_s": {"ωB97M-V": -7.4, "PBE0-D3(BJ)": -5.5, "r²SCAN-D4": -5.3, "ωB97M(2)": -7.8, "CCSD(T)": -7.9}, "spread_across_methods_in_powers_of_ten": 2.6, "in_ωB97M-V": {"set_by": "the saddle", "ΔH_kJ_per_mol": 135, "log10_of_the_prefactor_of_exp(−ΔH/RT)_per_s": 3.1}}}, "species": [{"species": "GeCl4", "name": "germanium tetrachloride", "formula": "Cl4Ge", "spin": "singlet", "starts_relaxed": {"by the learned potential": 16, "by DFT, until clearly higher": 3}, "in_PBE0-D3(BJ)": {"bonds_to_the_centre": [{"ligand": "Cl", "count": 4, "distances_Å": {"Ge–Cl": 2.113}, "bond_order": 0.9, "relaxed_force_constant_N_per_m": 276, "ligand's_intrinsic_charge_e": -0.26}], "angles_degrees": {"Cl–Ge–Cl": [109, 110]}, "centre's_charge_e": {"intrinsic": 1.03, "Bader": 1.99}, "dipole_moment_D": 0.0, "highest_filled_level_eV": -9.67, "orbital_gap_eV": 7.15, "zero_point_energy_kJ_per_mol": 15.0, "entropy_at_298_K_J_per_mol_K": 348, "strongest_harmonic_infrared_bands_[cm⁻¹,km/mol]": [[167, 23], [456, 248]], "atoms_Å": "Ge 0.000 0.000 0.000; Cl -0.201 1.581 -1.387; Cl -1.105 0.449 1.744; Cl 2.038 -0.244 0.501; Cl -0.732 -1.786 -0.858"}}, {"species": "H2S", "name": "hydrogen sulfide", "formula": "H2S", "smiles": "S", "spin": "singlet"}, {"species": "GeCl3(SH)", "name": "trichloro(sulfanyl)germane", "formula": "HCl3GeS", "spin": "singlet", "starts_relaxed": {"by the learned potential": 24, "by DFT, until clearly higher": 4}, "in_PBE0-D3(BJ)": {"bonds_to_the_centre": [{"ligand": "Cl", "count": 3, "distances_Å": {"Ge–Cl": 2.121}, "bond_order": 0.89, "relaxed_force_constant_N_per_m": 268, "ligand's_intrinsic_charge_e": -0.27}, {"ligand": "SH", "count": 1, "distances_Å": {"Ge–S": 2.184}, "bond_order": 0.97, "relaxed_force_constant_N_per_m": 239, "ligand's_intrinsic_charge_e": -0.12}], "angles_degrees": {"Cl–Ge–Cl": [107, 109], "Cl–Ge–S": [107, 112]}, "centre's_charge_e": {"intrinsic": 0.95, "Bader": 1.85}, "dipole_moment_D": 1.44, "highest_filled_level_eV": -8.39, "orbital_gap_eV": 6.12, "zero_point_energy_kJ_per_mol": 36.1, "entropy_at_298_K_J_per_mol_K": 383, "strongest_harmonic_infrared_bands_[cm⁻¹,km/mol]": [[155, 6], [168, 26], [441, 150], [447, 74], [2698, 7]], "atoms_Å": "Ge 0.000 0.000 0.000; Cl -0.501 1.823 -0.962; Cl 0.392 0.386 2.055; Cl 1.806 -0.751 -0.835; S -1.682 -1.364 -0.286; H -1.067 -2.344 0.400"}}, {"species": "HCl", "name": "hydrogen chloride", "formula": "HCl", "smiles": "Cl", "spin": "singlet"}], "run_times": ["search over shapes, conformers and spins, with the learned potential OrbMol-v2, 4 runs (2 to 6 atoms): 9 to 32 s each on 4 vCPUs (AMD EPYC).", "PBE0-D3(BJ) relaxations and vibrations, in the DFT code, 4 runs (2 to 6 atoms): 4 to 405 s each on 4 vCPUs (AMD EPYC).", "single points in four functionals, with PBE0's charges and bond orders, in the DFT code, 5 runs (2 to 8 atoms): 8 to 95 s each on 4 vCPUs (AMD EPYC).", "CCSD(T) in a triple-zeta basis, and MP2 in a quadruple-zeta one, in the DFT code, 2 runs (5 to 6 atoms): 21 to 59 s each on 8 vCPUs (AMD EPYC).", "CCSD(T) in a triple-zeta basis, and MP2 in a quadruple-zeta one, in the DFT code, 2 runs (2 to 3 atoms): 3 to 7 s each on 4 vCPUs (AMD EPYC).", "search for the saddle point, with the learned potential OrbMol-v2 (8 atoms): 67 s on 4 vCPUs (AMD EPYC).", "PBE0-D3(BJ) saddle search and vibrations, in the DFT code (8 atoms): 632 s on 4 vCPUs (AMD EPYC).", "CCSD(T) in a triple-zeta basis, and MP2 in a quadruple-zeta one, in the DFT code (8 atoms): 98 s on 16 vCPUs (AMD EPYC)."]}